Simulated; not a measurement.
{"formula": "Sr5(AsO4)3Cl", "space_group": "P6_3/m", "property": "spin–orbit splittings at the band edges", "method": {"name": "r²SCAN with spin–orbit coupling", "program": "dft", "known_error": "In our tests on 11 semiconductors with no atom heavier than tellurium, r²SCAN's split-off energies were typically 5% under the measured ones (in Carrier and Wei, arXiv:cond-mat/0403409), while its gaps are usually too narrow, and its spin splittings have had only one test against measurement (Sakano et al., arXiv:1205.3005)."}, "notes": ["The bands, and so the gap, were made self-consistent with spin–orbit coupling, with no atom moved.", "The crystal has an inversion, which with time reversal keeps every level twofold, so no band's spins are split.", "The remaining notes are on the crystal's structure and ground state.", "The gap in r²SCAN is typically 20 to 30% too narrow, by our tests."], "structure": {"cell": {"a": 10.23, "c": 7.267}, "sites": [["Sr", "4f", "1/3", "2/3", 0.0023], ["Sr", "6h", 0.2519, 0.0001, 0.25], ["As", "6h", 0.4078, 0.3745, 0.25], ["O", "6h", 0.1554, 0.6658, 0.25], ["O", "6h", 0.5285, 0.1279, 0.25], ["O", "12i", 0.0948, 0.3552, 0.5638], ["Cl", "2b", 0, 0, 0]], "relaxed_in": "r²SCAN", "starting_structure": "a calculated one from the Materials Project"}, "values": {"r²SCAN_gap_without_the_coupling_eV": 4.87, "r²SCAN_gap_with_the_coupling_eV": 4.87, "valence_top_at": "M", "conduction_bottom_at": "Γ", "valence_spin_splitting_meV": 0, "valence_spin_splitting_coefficient_α_eV_Å": 0, "conduction_spin_splitting_meV": 0, "conduction_spin_splitting_coefficient_α_eV_Å": 0}, "ground_state": {"method": "r²SCAN", "program": "dft", "energy_above_hull_meV_per_atom": 0, "magnetic_order": "none"}, "notes_on_the_results": {"notes": ["Without the coupling, neither edge is a threefold level that lies clear of the other bands, so no split-off energy is given."]}, "run_times": {"this_property": ["r²SCAN+SOC single point with band energies (42 atoms, 36 k-points, with a search for the band edges over many further k-points): 37 s on 16 vCPUs (AMD EPYC)."]}}